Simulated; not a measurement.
{"formula": "Ba2NiWO6", "space_group": "Fm-3m", "property": "sound speeds, the Debye temperature, and rough estimates of the thermal conductivity", "method": {"name": "Christoffel's equation for sound, starting from the crystal as relaxed in PBEsol", "program": "dft", "run_in": "PBEsol", "by_quantity": ["Debye temperature, longitudinal speed of sound, transverse speed of sound: PBEsol, from the elastic constants"], "in_general": "The elastic constants, from strained cells in the ground state's own method, give the speeds and the Debye temperature. Cahill's model gives the conductivity of a glass, and Slack's formula a rough one for the crystal, with no scattering calculated and the anharmonicity guessed from Poisson's ratio. In our test on 51 measured crystals, with r²SCAN's elastic constants, Slack's was typically off by a factor of 2.6, either way. The ground state's own program gives the stresses. Our own scripts fit the elastic constants to them, and apply the published formulas."}, "values": {"longitudinal_sound_speed_of_a_polycrystal_in_km/s": 5.56, "shear_sound_speed_of_a_polycrystal_in_km/s": 3.05, "Debye_mean_of_the_sound_speeds_in_km/s": 3.39, "highest_sound_speed_in_any_direction_in_km/s": 5.74, "lowest_sound_speed_in_any_direction_in_km/s": 2.72, "acoustic_impedance_of_a_polycrystal_in_MRayl": 44.2, "Debye_temperature_from_the_elastic_constants_in_K": 432, "least_lattice_thermal_conductivity_at_300_K_by_Cahill's_model_in_W/(m_K)": 1.03, "lattice_thermal_conductivity_at_300_K_by_Slack's_formula_in_W/(m_K)": 9.2}, "structure": {"cell": {"a": 8.003}, "sites": [["Ba", "8c", 0.25, 0.25, 0.25], ["Ni", "4a", 0, 0, 0], ["W", "4b", 0.5, 0.5, 0.5], ["O", "24e", 0.259, 0, 0]], "relaxed_in": "PBEsol", "starting_structure": "a measured one from the Crystallography Open Database"}, "notes_on_the_results": {"notes": ["Sound, from the elastic constants by the DFT code's PBEsol: in a polycrystal 5.56 km/s lengthwise and 3.05 in shear, from a bulk modulus of 147 GPa, a shear modulus of 74.0 GPa and a density of 7.95 g/cm³. Its acoustic impedance is 44.2 MRayl.", "The three waves' speeds in km/s are 5.32, 3.30 and 3.30 along a. Over all directions they range from 2.72 to 5.74.", "Debye temperature: 432 K, from a mean speed of 3.39 km/s, which is over the single crystal's directions and weights the slowest waves most.", "Cahill's model gives 1.03 W/(m K) at 300 K for the conductivity that its lattice would have as a glass, which is roughly the least that it could have.", "Slack's formula gives 9.2 W/(m K) at 300 K, for 10 atoms in the primitive cell and a Grüneisen parameter of 1.68, which is only guessed from Poisson's ratio, 0.28. No scattering of phonons was calculated."]}, "run_times": {"this_calculation": ["PBEsol relaxation in a fixed cell for the elastic constants, 5 runs (20 atoms, 108 k-points, spin-polarised): from 10 s (3 steps) to 44 s (4 steps) on 16 vCPUs, summing to 1.8 min."]}}